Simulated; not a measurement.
{"formula": "MgHfCo2", "space_group": "Fm-3m", "property": "Bader charges", "method": {"name": "r²SCAN, with Bader's analysis of the density", "program": "our DFT code", "known_error": "In our tests on over 100 crystals, our DFT code's and VASP's mean charges of an element differed by 0.01 e in the median, and by about 0.3 e at most, in perchlorates, where our DFT code's match a calculation with all the electrons."}, "notes": ["A Bader charge is not an oxidation state: in a salt it's usually smaller, and in an alloy it also counts how the atoms share the space.", "Our own script averages the atoms' charges, and gives any maximum of the density on a bond between two like atoms of a non-metal or metalloid to those atoms.", "Electrons between the atoms, as in an electride, count as an atom's unless the density has a maximum there.", "The values leave out spin–orbit coupling.", "The remaining notes are on the crystal's structure and ground state.", "r²SCAN puts the magnetic metals Cr, Fe and Co too low in energy beside many of their compounds, so one that has been made can seem unstable, most of all where that element is among its competing phases.", "r²SCAN can give a metal moments that are too large, or that the real one lacks, and can choose the wrong order."], "caution": "The crystal's structure or ground state is in some doubt; see the notes after the results.", "structure": {"cell": {"a": 6.162}, "sites": [["Mg", "4a", 0, 0, 0], ["Hf", "4b", 0.5, 0.5, 0.5], ["Co", "8c", 0.25, 0.25, 0.25]], "relaxed_in": "r²SCAN", "starting_structure": "a calculated one from the Alexandria database"}, "values": {"mean_charges_e": {"Mg": 1.57, "Hf": 1.23, "Co": -1.4}, "mean_basin_volumes_Å3": {"Mg": 5.2, "Hf": 14.7, "Co": 19.3}}, "ground_state": {"method": "r²SCAN", "program": "our DFT code", "energy_above_hull_meV_per_atom": 78, "magnetic_order": "antiferromagnetic"}, "notes_on_the_results": {"notes": ["The remaining notes are on the crystal's structure and ground state.", "In its magnetic order, a distortion strains the crystal by up to 1.7%, which is averaged out in the structure that is given."]}, "run_times": {"this_property": ["Our DFT code, r²SCAN single point with Bader charges (8 atoms, 720 k-points, spin-polarised): 86 s on 4 vCPUs (AMD EPYC)."]}}